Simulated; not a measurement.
{"formula": "MoSi2", "space_group": "I4/mmm", "property": "thermal expansion", "method": {"name": "the quasi-harmonic approximation to first order (Grüneisen's relation), by finite displacements in r²SCAN", "program": "The DFT code for the forces and stresses, with our own scripts for the phonons and their sums", "known_error": "In our test of r²SCAN on 24 metals, mostly elements, the mean coefficient near 300 K was typically 10% from the measured one, and nine in ten were within 27%, while along an axis r²SCAN and PBEsol differed by up to 7 × 10⁻⁶/K in seven metals, and by 17 in a layered one."}, "notes": ["The phonons are frozen waves at 6 special wavevectors, in supercells of up to 12 atoms, with the crystal pulled and pushed by up to 0.8%.", "The modes and the stiffness are kept as at 0 K, so above 300 K a real crystal's coefficient usually rises further than these do.", "The full quasi-harmonic approximation, which lets the crystal soften as it swells, is no surer than the first order. Here it takes each frequency as a straight line in the strain, which raised its value by 1 to 8% in our test on seven cubic crystals.", "In our test, a finer set of wavevectors typically moved the Grüneisen parameter of a group of modes by under 0.1, but by up to 0.4, and its mean frequency by up to 6%.", "In a metal the axes are much less sure than their mean.", "Left out are defects, melting and other changes of phase, and any anharmonicity beyond the modes' shift with strain.", "The electrons are smeared by 0.25 eV, which weakens any anomaly that comes from the Fermi surface.", "A mean coefficient is over the directions, and at one temperature unless a range is named. The bulk moduli are Reuss's bound. Those at 0 and 300 K are the static lattice's at those temperatures' volumes, so they have only the softening that comes from swelling. The modes are grouped by frequency, and their Grüneisen parameters are weighted by heat capacity. Those, the thermal pressures and any compliances are at the volume of 0 K with zero-point motion, and the mean coefficient is the thermal pressure over three times the modulus there."], "values": {"mean_linear_expansion_at_300_K_1e-6_per_K": 6.7, "expansion_by_axis_at_300_K_1e-6_per_K": {"a": 6.5, "b": 6.5, "c": 7.1}, "thermal_pressure_by_axis_at_300_K_MPa_per_K": {"a": 4.0, "b": 4.0, "c": 4.9}, "compliances_at_0_K_per_TPa": {"S11 + S12": 2.04, "S13": -0.35, "S33": 2.02}, "mean_linear_expansion_by_temperature_1e-6_per_K": {"100 K": 2.3, "200 K": 5.5, "300 K": 6.7, "400 K": 7.2, "500 K": 7.5, "700 K": 7.7, "1000 K": 7.9, "1300 K": 7.9}, "mean_linear_expansion_from_300_to_1000_K_1e-6_per_K": 7.6, "fully_quasi_harmonic_expansion_at_300_K_1e-6_per_K": 6.9, "mean_gruneisen_parameter_at_300_K": 1.64, "mean_frequency_by_third_of_the_modes_cm-1": {"lowest": 213, "middle": 284, "highest": 380}, "gruneisen_parameter_by_third_of_the_modes": {"lowest": 1.4, "middle": 1.8, "highest": 1.7}, "part_of_mean_expansion_by_third_of_the_modes_1e-6_per_K": {"lowest": 2.1, "middle": 2.5, "highest": 2.1}, "thermal_pressure_at_300_K_MPa_per_K": 4.3, "zero_point_swelling_percent_of_volume": 0.51, "volume_at_300_K_Å3_per_atom": 13.47, "density_at_300_K_g_per_cm3": 6.25, "static_bulk_modulus_GPa": 218, "bulk_modulus_at_0_K_GPa": 213, "bulk_modulus_at_300_K_GPa": 211, "heat_capacity_at_constant_pressure_at_300_K_J_per_K_mol_atoms": 21.4, "specific_heat_at_300_K_J_per_g_K": 0.421, "electrons_part_of_heat_capacity_J_per_K_mol_atoms": 0.1}, "measured": ["The measured linear thermal expansion is 7.42 × 10⁻⁶/K, from room temperature to 473 K, on a polycrystal (Bose and Hecht, Journal of Materials Science, 1992).", "Measured: bulk modulus 210 GPa.", "Measured: bulk modulus 191.8 GPa (tetragonal, sample density 5.991 g/cm3, about 96% dense).", "Measured: bulk modulus 191.8 GPa (tetragonal, about 95% dense, 5.991 g/cc).", "Measured: density 6.24 g/cm³ (tetragonal, theoretical density).", "Measured: density 6.31 g/cm³ (given as specific gravity).", "Measured: density 6.2 g/cm³ (ceramic, true density).", "Measured: heat capacity 63.79 J/(mol K) (298.15 K).", "Measured: heat capacity 63.6 J/(mol K) (tetragonal, 273 K).", "Measured: linear thermal expansion coefficient 8.4 10⁻⁶/K (tetragonal, 273 to 1273 K).", "Measured: linear thermal expansion coefficient 8.25 10⁻⁶/K (tetragonal, in the basal plane, 293 to 1343 K).", "Measured: linear thermal expansion coefficient 9.4 10⁻⁶/K (C11b, single crystal, along c, 300 K).", "Measured: linear thermal expansion coefficient 8.12 10⁻⁶/K (C11b).", "Measured: linear thermal expansion coefficient 8.25 10⁻⁶/K (293 to 1343 K).", "Measured: volume 13.42 Å³/atom (diffraction)."], "structure": {"cell": {"a": 3.202, "c": 7.819}, "sites": [["Mo", "2a", 0, 0, 0], ["Si", "4e", 0, 0, 0.3353]], "relaxed_in": "r²SCAN", "starting_structure": "a measured one from the Crystallography Open Database"}, "ground_state": {"method": "r²SCAN", "program": "dft", "energy_above_hull_meV_per_atom": 0, "magnetic_order": "none"}, "notes_on_the_results": {"notes": ["The wavevectors were chosen by the learned potentials PET-OMAD and PET-MAD, which give 7.5 and 8.3 × 10⁻⁶/K for the mean coefficient, on structures that the potentials relaxed and DFT didn't. In our tests such a set typically missed a denser one's mean coefficient by 1%, and one time in ten by 4%, and an axis by three times as much.", "No mode at these wavevectors has a negative Grüneisen parameter.", "In DFT the crystal passes our test of stability at the wavevectors that give these numbers, near the volume that zero-point motion gives it. It is stable throughout the zone in the learned potentials PET-OMAD, PET-MAD and PET-OMat, on structures that the potentials relaxed and DFT didn't.", "A separate calculation of its harmonic spectrum, by frozen waves, found no imaginary mode at its own wavevectors."]}, "run_times": {"this_property": ["The learned potential PET-OMAD, relaxation, and quasi-harmonic phonons in supercells (3-atom unit cell): 40 s on 4 vCPUs (Intel Xeon).", "The learned potential PET-MAD, relaxation, and quasi-harmonic phonons in supercells (3-atom unit cell): 66 s on 4 vCPUs (Intel Xeon).", "The learned potential PET-OMat, relaxation, and quasi-harmonic phonons in supercells (3-atom unit cell): 41 s on 4 vCPUs (Intel Xeon).", "r²SCAN single point, 12 runs (3 atoms, 3,888 k-points): 4 to 10 s each on 4 vCPUs, summing to 77 s.", "r²SCAN single point, 72 runs (12 atoms): from 5 s to 25 s (both of those: 192 k-points) on 16 vCPUs, summing to 12 min.", "Together these used 3.4 vCPU-hours."]}}